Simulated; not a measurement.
{"series": "Monolayers with Sb as an adatom", "what_changes": "the host", "about": "These values are gathered from the members' own records, and the series may have further members that aren't given here. A pair of members is compared in the methods that have both. The methods disagree on it if two put it in opposite orders, each by more than any stated margin, and it's otherwise too close to tell if one is within that margin. Signs are counted likewise. A percentage is null where the mean size is within the margin. Agreement between methods doesn't show that they're right.", "quantities": [{"quantity": "the neutral defect's formation energy, with every element from its own phase, in eV", "methods_and_checks": ["Plane-wave DFT, of single defects or pairs in free-standing monolayers, in cells of 72 to 252 sites at Γ, with no spin–orbit coupling. Each charge's lowest shape and spin was searched for, and charged cells are corrected to a lone defect. HSE06, r²SCAN+rVV10 and rev-vdW-DF2 are relaxed on their own lattices. The screened hybrid, whose exact exchange follows the sheet's screening, is a single point on HSE06's structure. X_Y is X on a site of Y, v a vacancy, ad an adatom and i an interstitial. The levels missed their lab check, by about 15% of the gap against 12 that were measured on substrates, and ordered those no better than chance. HSE06's type of doping was right in 24 of 26 cases. No formation energy was checked against a measurement."], "members": [{"member": "Sb_ad in MoS₂", "note": "At the charge 0, r²SCAN+rVV10 has another shape or spin than HSE06, and rev-vdW-DF2 starts from that.", "HSE06": 2.46, "r²SCAN+rVV10": 2.51, "rev-vdW-DF2": 2.43}, {"member": "Sb_ad in WS₂", "note": "At the charge 0, r²SCAN+rVV10 has another shape or spin than HSE06, and rev-vdW-DF2 starts from that.", "HSE06": 2.47, "r²SCAN+rVV10": 2.56, "rev-vdW-DF2": 2.63}, {"member": "Sb_ad in WSe₂", "note": "At the charge 0, r²SCAN+rVV10 has another shape or spin than HSE06, and rev-vdW-DF2 starts from that.", "HSE06": 2.46, "r²SCAN+rVV10": 2.54, "rev-vdW-DF2": 2.62}, {"member": "Sb_ad in MoSe₂", "note": "At the charge 0, r²SCAN+rVV10 has another shape or spin than HSE06, and rev-vdW-DF2 starts from that.", "HSE06": 2.45, "r²SCAN+rVV10": 2.51, "rev-vdW-DF2": 2.56}, {"member": "Sb_ad in MoTe₂", "HSE06": 2.41, "r²SCAN+rVV10": 2.39, "rev-vdW-DF2": 2.35}, {"member": "Sb_ad in h-BN", "HSE06": 2.48, "r²SCAN+rVV10": 2.62, "rev-vdW-DF2": 2.75}, {"member": "Sb_ad in InSe", "HSE06": 2.45, "r²SCAN+rVV10": 2.55, "rev-vdW-DF2": 2.59}, {"member": "Sb_ad in phosphorene", "HSE06": 1.94, "r²SCAN+rVV10": 1.86, "rev-vdW-DF2": 1.69}, {"member": "Sb_ad in HfS₂", "HSE06": 2.23, "r²SCAN+rVV10": 2.27, "rev-vdW-DF2": 2.09}, {"member": "Sb_ad in ZrS₂", "HSE06": 1.93, "r²SCAN+rVV10": 1.95, "rev-vdW-DF2": 1.79}, {"member": "Sb_ad in HfSe₂", "HSE06": 2.21, "r²SCAN+rVV10": 2.26, "rev-vdW-DF2": 2.02}, {"member": "Sb_ad in ZrSe₂", "note": "In rev-vdW-DF2 a carrier spreads over the cell, unlike in HSE06. At the charge 0, r²SCAN+rVV10 has another shape or spin than HSE06, and rev-vdW-DF2 starts from that.", "HSE06": 1.9, "r²SCAN+rVV10": 1.91, "rev-vdW-DF2": 1.52}, {"member": "Sb_ad in PtSe₂", "note": "The defect overlaps its images, so this value depends on the cell's size. In r²SCAN+rVV10 it moves by +0.22 eV from Γ to the zone's boundary.", "HSE06": 1.57, "r²SCAN+rVV10": 1.56, "rev-vdW-DF2": 1.41}, {"member": "Sb_ad in PtS₂", "HSE06": 1.77, "r²SCAN+rVV10": 1.72, "rev-vdW-DF2": 1.59}, {"member": "Sb_ad in SnS₂", "note": "The defect overlaps its images, so this value depends on the cell's size. In r²SCAN+rVV10 it moves by +0.20 eV from Γ to the zone's boundary. In r²SCAN+rVV10 and rev-vdW-DF2 a carrier spreads over the cell, unlike in HSE06.", "HSE06": 1.89, "r²SCAN+rVV10": 1.81, "rev-vdW-DF2": 1.18}, {"member": "Sb_ad in SnSe₂", "note": "A carrier spreads over the cell, so this value depends on the cell's size. In r²SCAN+rVV10 it moves by +0.23 eV from Γ to the zone's boundary.", "HSE06": 1.02, "r²SCAN+rVV10": 1.0, "rev-vdW-DF2": 0.44}, {"member": "Sb_ad in PdSe₂", "HSE06": 1.07, "r²SCAN+rVV10": 0.89, "rev-vdW-DF2": 0.84}, {"member": "Sb_ad in GaSe", "note": "At the charge 0, r²SCAN+rVV10 has another shape or spin than HSE06, and rev-vdW-DF2 starts from that.", "HSE06": 2.46, "r²SCAN+rVV10": 2.59, "rev-vdW-DF2": 2.66}, {"member": "Sb_ad in GaS", "note": "At the charge 0, r²SCAN+rVV10 has another shape or spin than HSE06, and rev-vdW-DF2 starts from that.", "HSE06": 2.48, "r²SCAN+rVV10": 2.61, "rev-vdW-DF2": 2.7}, {"member": "Sb_ad in GaTe", "HSE06": 2.43, "r²SCAN+rVV10": 2.52, "rev-vdW-DF2": 2.56}, {"member": "Sb_ad in SnO", "HSE06": 1.77, "r²SCAN+rVV10": 1.81, "rev-vdW-DF2": 1.93}, {"member": "Sb_ad in SnS", "HSE06": 1.73, "r²SCAN+rVV10": 1.81, "rev-vdW-DF2": 1.82}, {"member": "Sb_ad in SnSe", "HSE06": 1.69, "r²SCAN+rVV10": 1.72, "rev-vdW-DF2": 1.75}, {"member": "Sb_ad in GeS", "note": "In HSE06 the neutral adatom has moved one of the sheet's atoms 1.4 Å off its site, so this isn't a plain adatom's value.", "HSE06": 1.81, "r²SCAN+rVV10": 1.89, "rev-vdW-DF2": 2.01}, {"member": "Sb_ad in GeSe", "HSE06": 1.73, "r²SCAN+rVV10": 1.81, "rev-vdW-DF2": 1.82}, {"member": "Sb_ad in MoSSe on the S face", "note": "At the charge 0, r²SCAN+rVV10 has another shape or spin than HSE06, and rev-vdW-DF2 starts from that.", "HSE06": 2.45, "r²SCAN+rVV10": 2.48, "rev-vdW-DF2": 2.39}, {"member": "Sb_ad in MoSSe on the Se face", "note": "At the charge 0, r²SCAN+rVV10 has another shape or spin than HSE06, and rev-vdW-DF2 starts from that.", "HSE06": 2.45, "r²SCAN+rVV10": 2.52, "rev-vdW-DF2": 2.59}, {"member": "Sb_ad in WSSe on the S face", "note": "At the charge 0, r²SCAN+rVV10 has another shape or spin than HSE06, and rev-vdW-DF2 starts from that.", "HSE06": 2.46, "r²SCAN+rVV10": 2.55, "rev-vdW-DF2": 2.62}, {"member": "Sb_ad in WSSe on the Se face", "note": "At the charge 0, r²SCAN+rVV10 has another shape or spin than HSE06, and rev-vdW-DF2 starts from that.", "HSE06": 2.46, "r²SCAN+rVV10": 2.55, "rev-vdW-DF2": 2.64}, {"member": "Sb_ad in PdS₂", "note": "In HSE06 the neutral adatom has moved one of the sheet's atoms 1.2 Å off its site, so this isn't a plain adatom's value.", "HSE06": 1.24, "r²SCAN+rVV10": 1.06, "rev-vdW-DF2": 1.01}, {"member": "Sb_ad in arsenene", "note": "The defect overlaps its images, so this value depends on the cell's size. In r²SCAN+rVV10 it moves by +0.14 eV from Γ to the zone's boundary. In HSE06 the neutral adatom has moved one of the sheet's atoms 1.5 Å off its site, so this isn't a plain adatom's value. The defect bends or strains the whole cell, so its energies depend on the cell's size, and a substrate would change them.", "HSE06": 1.61, "r²SCAN+rVV10": 1.72, "rev-vdW-DF2": 1.58}, {"member": "Sb_ad in antimonene", "note": "The defect bends or strains the whole cell, so its energies depend on the cell's size, and a substrate would change them.", "HSE06": 1.27, "r²SCAN+rVV10": 1.38, "rev-vdW-DF2": 1.29}, {"member": "Sb_ad in BiOCl", "note": "At the charge 0, r²SCAN+rVV10 has another shape or spin than HSE06, and rev-vdW-DF2 starts from that.", "HSE06": 2.47, "r²SCAN+rVV10": 2.57, "rev-vdW-DF2": 2.67}], "agreement": {"margin": 0.1, "all methods": {"on_each_member's_sign": {"agree": 33, "disagree": 0}, "on_each_pair's_order": {"agree": 363, "disagree": 19, "too_close_to_tell": 146}}, "r²SCAN+rVV10 against HSE06": {"on_each_member's_sign": {"agree": 33, "disagree": 0}, "on_each_pair's_order": {"agree": 377, "disagree": 0, "too_close_to_tell": 151}, "mean_difference": 0.0388, "mean_absolute_difference_as_percent_of_the_mean_size": 3.7, "mean_absolute_difference_in_changes_between_members_as_percent_of_their_mean_size": 16.8}, "rev-vdW-DF2 against HSE06": {"on_each_member's_sign": {"agree": 33, "disagree": 0}, "on_each_pair's_order": {"agree": 367, "disagree": 18, "too_close_to_tell": 143}, "mean_difference": -0.0206, "mean_absolute_difference_as_percent_of_the_mean_size": 9.0, "mean_absolute_difference_in_changes_between_members_as_percent_of_their_mean_size": 49.6}}}, {"quantity": "the (+1/0) level, in eV above the middle of each method's own gap", "methods_and_checks": ["Plane-wave DFT, of single defects or pairs in free-standing monolayers, in cells of 72 to 252 sites at Γ, with no spin–orbit coupling. Each charge's lowest shape and spin was searched for, and charged cells are corrected to a lone defect. HSE06, r²SCAN+rVV10 and rev-vdW-DF2 are relaxed on their own lattices. The screened hybrid, whose exact exchange follows the sheet's screening, is a single point on HSE06's structure. X_Y is X on a site of Y, v a vacancy, ad an adatom and i an interstitial. The levels missed their lab check, by about 15% of the gap against 12 that were measured on substrates, and ordered those no better than chance. HSE06's type of doping was right in 24 of 26 cases. No formation energy was checked against a measurement."], "members": [{"member": "Sb_ad in MoS₂", "note": "HSE06's gap is 2.22 eV. At the charge 0, r²SCAN+rVV10 has another shape or spin than HSE06, and rev-vdW-DF2 starts from that.", "HSE06": -0.25, "screened hybrid": -0.22, "r²SCAN+rVV10": -0.18, "rev-vdW-DF2": -0.35}, {"member": "Sb_ad in WS₂", "note": "HSE06's gap is 2.36 eV. At the charge 0, r²SCAN+rVV10 has another shape or spin than HSE06, and rev-vdW-DF2 starts from that.", "HSE06": -0.65, "screened hybrid": -0.59, "r²SCAN+rVV10": -0.52, "rev-vdW-DF2": -0.51}, {"member": "Sb_ad in WSe₂", "note": "HSE06's gap is 2.08 eV. At the charge 0, r²SCAN+rVV10 has another shape or spin than HSE06, and rev-vdW-DF2 starts from that.", "HSE06": -0.88, "screened hybrid": -0.83, "r²SCAN+rVV10": -0.75, "rev-vdW-DF2": -0.71}, {"member": "Sb_ad in MoSe₂", "note": "HSE06's gap is 1.98 eV. At the charge 0, r²SCAN+rVV10 has another shape or spin than HSE06, and rev-vdW-DF2 starts from that.", "HSE06": -0.53, "screened hybrid": -0.5, "r²SCAN+rVV10": -0.43, "rev-vdW-DF2": -0.46}, {"member": "Sb_ad in MoTe₂", "note": "HSE06's gap is 1.57 eV.", "HSE06": -0.39, "screened hybrid": -0.39, "r²SCAN+rVV10": -0.38, "rev-vdW-DF2": -0.46}, {"member": "Sb_ad in h-BN", "note": "HSE06's gap is 5.67 eV.", "HSE06": -2.33, "screened hybrid": -2.15, "r²SCAN+rVV10": -2.48, "rev-vdW-DF2": -2.13}, {"member": "Sb_ad in InSe", "note": "HSE06's gap is 2.27 eV.", "HSE06": 0.13, "screened hybrid": 0.11, "r²SCAN+rVV10": 0.07, "rev-vdW-DF2": 0.26}, {"member": "Sb_ad in phosphorene", "note": "HSE06's gap is 1.60 eV.", "HSE06": -0.08, "screened hybrid": -0.12, "r²SCAN+rVV10": -0.15, "rev-vdW-DF2": -0.13}, {"member": "Sb_ad in HfS₂", "note": "HSE06's gap is 2.18 eV.", "HSE06": 0.49, "screened hybrid": 0.5, "r²SCAN+rVV10": 0.4, "rev-vdW-DF2": 0.15}, {"member": "Sb_ad in ZrS₂", "note": "HSE06's gap is 2.05 eV.", "HSE06": 0.56, "screened hybrid": 0.47, "r²SCAN+rVV10": 0.46, "rev-vdW-DF2": 0.45}, {"member": "Sb_ad in HfSe₂", "note": "HSE06's gap is 1.36 eV.", "HSE06": 0.19, "screened hybrid": 0.12, "r²SCAN+rVV10": 0.1, "rev-vdW-DF2": 0.09}, {"member": "Sb_ad in ZrSe₂", "note": "HSE06's gap is 1.21 eV. In rev-vdW-DF2 a carrier spreads over the cell, unlike in HSE06. At the charge 0, r²SCAN+rVV10 has another shape or spin than HSE06, and rev-vdW-DF2 starts from that.", "HSE06": 0.33, "screened hybrid": 0.27, "r²SCAN+rVV10": 0.25, "rev-vdW-DF2": 0.05}, {"member": "Sb_ad in PtSe₂", "note": "HSE06's gap is 1.98 eV.", "HSE06": -0.55, "screened hybrid": -0.52, "r²SCAN+rVV10": -0.53, "rev-vdW-DF2": -0.43}, {"member": "Sb_ad in PtS₂", "note": "HSE06's gap is 2.69 eV.", "HSE06": -0.4, "screened hybrid": -0.42, "r²SCAN+rVV10": -0.48, "rev-vdW-DF2": -0.66}, {"member": "Sb_ad in SnS₂", "note": "HSE06's gap is 2.52 eV. The defect overlaps its images, so this value depends on the cell's size. In r²SCAN+rVV10 it moves by +0.17 eV from Γ to the zone's boundary. In r²SCAN+rVV10, rev-vdW-DF2 and r²SCAN+rVV10 with spin–orbit coupling a carrier spreads over the cell, unlike in HSE06.", "HSE06": 0.78, "screened hybrid": 0.83, "r²SCAN+rVV10": 0.54, "rev-vdW-DF2": 0.34}, {"member": "Sb_ad in SnSe₂", "note": "HSE06's gap is 1.52 eV. A carrier spreads over the cell, so this is a shallow, band-like level whose depth is mostly set by the cell's size, above all in the screened hybrid. In r²SCAN+rVV10 it moves by +0.16 eV from Γ to the zone's boundary.", "HSE06": 0.39, "screened hybrid": 0.42, "r²SCAN+rVV10": 0.21, "rev-vdW-DF2": 0.04}, {"member": "Sb_ad in PdSe₂", "note": "HSE06's gap is 2.21 eV.", "HSE06": -0.58, "screened hybrid": -0.56, "r²SCAN+rVV10": -0.54, "rev-vdW-DF2": -0.49}, {"member": "Sb_ad in GaSe", "note": "HSE06's gap is 2.85 eV. At the charge 0, r²SCAN+rVV10 has another shape or spin than HSE06, and rev-vdW-DF2 starts from that.", "HSE06": -0.35, "screened hybrid": -0.36, "r²SCAN+rVV10": -0.4, "rev-vdW-DF2": -0.07}, {"member": "Sb_ad in GaS", "note": "HSE06's gap is 3.24 eV. At the charge 0, r²SCAN+rVV10 has another shape or spin than HSE06, and rev-vdW-DF2 starts from that.", "HSE06": -0.33, "screened hybrid": -0.33, "r²SCAN+rVV10": -0.31, "rev-vdW-DF2": -0.16}, {"member": "Sb_ad in GaTe", "note": "HSE06's gap is 2.17 eV.", "HSE06": -0.24, "screened hybrid": -0.25, "r²SCAN+rVV10": -0.24, "rev-vdW-DF2": -0.1}, {"member": "Sb_ad in SnO", "note": "HSE06's gap is 3.99 eV.", "HSE06": -0.04, "screened hybrid": -0.07, "r²SCAN+rVV10": -0.21, "rev-vdW-DF2": -0.21}, {"member": "Sb_ad in SnS", "note": "HSE06's gap is 2.23 eV.", "HSE06": 0.01, "screened hybrid": -0.09, "r²SCAN+rVV10": -0.18, "rev-vdW-DF2": -0.16}, {"member": "Sb_ad in SnSe", "note": "HSE06's gap is 1.60 eV.", "HSE06": -0.07, "screened hybrid": -0.17, "r²SCAN+rVV10": -0.19, "rev-vdW-DF2": -0.22}, {"member": "Sb_ad in GeS", "note": "HSE06's gap is 2.46 eV. In HSE06 the neutral adatom has moved one of the sheet's atoms 1.4 Å off its site, so this level may join two forms.", "HSE06": -0.15, "screened hybrid": -0.27, "r²SCAN+rVV10": -0.24, "rev-vdW-DF2": 0.01}, {"member": "Sb_ad in GeSe", "note": "HSE06's gap is 1.91 eV.", "HSE06": -0.18, "screened hybrid": -0.28, "r²SCAN+rVV10": -0.27, "rev-vdW-DF2": -0.37}, {"member": "Sb_ad in MoSSe on the S face", "note": "HSE06's gap is 2.10 eV. At the charge 0, r²SCAN+rVV10 has another shape or spin than HSE06, and rev-vdW-DF2 starts from that.", "HSE06": -0.06, "screened hybrid": -0.04, "r²SCAN+rVV10": -0.02, "rev-vdW-DF2": -0.2}, {"member": "Sb_ad in MoSSe on the Se face", "note": "HSE06's gap is 2.10 eV. At the charge 0, r²SCAN+rVV10 has another shape or spin than HSE06, and rev-vdW-DF2 starts from that.", "HSE06": -0.68, "screened hybrid": -0.64, "r²SCAN+rVV10": -0.57, "rev-vdW-DF2": -0.58}, {"member": "Sb_ad in WSSe on the S face", "note": "HSE06's gap is 2.24 eV. At the charge 0, r²SCAN+rVV10 has another shape or spin than HSE06, and rev-vdW-DF2 starts from that.", "HSE06": -0.46, "screened hybrid": -0.41, "r²SCAN+rVV10": -0.34, "rev-vdW-DF2": -0.33}, {"member": "Sb_ad in WSSe on the Se face", "note": "HSE06's gap is 2.24 eV. At the charge 0, r²SCAN+rVV10 has another shape or spin than HSE06, and rev-vdW-DF2 starts from that.", "HSE06": -1.04, "screened hybrid": -0.99, "r²SCAN+rVV10": -0.9, "rev-vdW-DF2": -0.84}, {"member": "Sb_ad in PdS₂", "note": "HSE06's gap is 2.19 eV. In HSE06 the neutral adatom has moved one of the sheet's atoms 1.2 Å off its site, so this isn't a plain adatom's value.", "HSE06": -0.63, "screened hybrid": -0.58, "r²SCAN+rVV10": -0.58, "rev-vdW-DF2": -0.54}, {"member": "Sb_ad in arsenene", "note": "HSE06's gap is 2.27 eV. The defect overlaps its images, so this value depends on the cell's size. In r²SCAN+rVV10 it moves by +0.12 eV from Γ to the zone's boundary. In HSE06 the neutral adatom has moved one of the sheet's atoms 1.5 Å off its site, so this level may join two forms. At the charge +1, r²SCAN+rVV10 has another shape or spin than HSE06, and rev-vdW-DF2 starts from that.", "HSE06": -0.89, "screened hybrid": -0.97, "r²SCAN+rVV10": -0.89, "rev-vdW-DF2": -1.05}, {"member": "Sb_ad in antimonene", "note": "HSE06's gap is 1.80 eV.", "HSE06": -1.04, "screened hybrid": -1.14, "r²SCAN+rVV10": -1.09, "rev-vdW-DF2": -0.88}, {"member": "Sb_ad in BiOCl", "note": "HSE06's gap is 3.77 eV. At the charge +1, r²SCAN+rVV10 has another shape or spin than HSE06, and rev-vdW-DF2 starts from that. At the charge 0, r²SCAN+rVV10 has another shape or spin than HSE06, and rev-vdW-DF2 starts from that.", "HSE06": 0.68, "screened hybrid": 0.5, "r²SCAN+rVV10": 0.51, "rev-vdW-DF2": 0.67}], "agreement": {"margin": 0.1, "all methods": {"on_each_member's_sign": {"agree": 21, "disagree": 0, "too_close_to_tell": 12}, "on_each_pair's_order": {"agree": 403, "disagree": 25, "too_close_to_tell": 100}}, "screened hybrid against HSE06": {"on_each_member's_sign": {"agree": 28, "disagree": 0, "too_close_to_tell": 5}, "on_each_pair's_order": {"agree": 459, "disagree": 0, "too_close_to_tell": 69}, "mean_difference": -0.013, "mean_absolute_difference_as_percent_of_the_mean_size": 11.2, "mean_absolute_difference_in_changes_between_members_as_percent_of_their_mean_size": 12.1}, "r²SCAN+rVV10 against HSE06": {"on_each_member's_sign": {"agree": 26, "disagree": 0, "too_close_to_tell": 7}, "on_each_pair's_order": {"agree": 441, "disagree": 0, "too_close_to_tell": 87}, "mean_difference": -0.033, "mean_absolute_difference_as_percent_of_the_mean_size": 18.6, "mean_absolute_difference_in_changes_between_members_as_percent_of_their_mean_size": 18.6}, "rev-vdW-DF2 against HSE06": {"on_each_member's_sign": {"agree": 22, "disagree": 0, "too_close_to_tell": 11}, "on_each_pair's_order": {"agree": 422, "disagree": 20, "too_close_to_tell": 86}, "mean_difference": -0.0224, "mean_absolute_difference_as_percent_of_the_mean_size": 33.3, "mean_absolute_difference_in_changes_between_members_as_percent_of_their_mean_size": 33.1}}}, {"quantity": "the (0/-1) level, in eV above the middle of each method's own gap", "methods_and_checks": ["Plane-wave DFT, of single defects or pairs in free-standing monolayers, in cells of 72 to 252 sites at Γ, with no spin–orbit coupling. Each charge's lowest shape and spin was searched for, and charged cells are corrected to a lone defect. HSE06, r²SCAN+rVV10 and rev-vdW-DF2 are relaxed on their own lattices. The screened hybrid, whose exact exchange follows the sheet's screening, is a single point on HSE06's structure. X_Y is X on a site of Y, v a vacancy, ad an adatom and i an interstitial. The levels missed their lab check, by about 15% of the gap against 12 that were measured on substrates, and ordered those no better than chance. HSE06's type of doping was right in 24 of 26 cases. No formation energy was checked against a measurement."], "members": [{"member": "Sb_ad in MoS₂", "note": "HSE06's gap is 2.22 eV. At the charge 0, r²SCAN+rVV10 has another shape or spin than HSE06, and rev-vdW-DF2 starts from that.", "HSE06": 1.37, "screened hybrid": 1.23, "r²SCAN+rVV10": 1.07, "rev-vdW-DF2": 0.86}, {"member": "Sb_ad in WS₂", "note": "HSE06's gap is 2.36 eV. At the charge 0, r²SCAN+rVV10 has another shape or spin than HSE06, and rev-vdW-DF2 starts from that. At the charge -1 the carrier is lower when spread over the cell in HSE06, where a higher state that holds it is counted.", "HSE06": 1.53, "screened hybrid": 1.41, "r²SCAN+rVV10": 1.22, "rev-vdW-DF2": 0.83}, {"member": "Sb_ad in WSe₂", "note": "HSE06's gap is 2.08 eV. At the charge 0, r²SCAN+rVV10 has another shape or spin than HSE06, and rev-vdW-DF2 starts from that.", "HSE06": 1.25, "screened hybrid": 1.19, "r²SCAN+rVV10": 1.03, "rev-vdW-DF2": 0.65}, {"member": "Sb_ad in MoSe₂", "note": "HSE06's gap is 1.98 eV. In HSE06 the perfect sheet's own level for trapped electrons is deeper than this one or within 0.2 eV of it, so in this step the defect holds them little better, if at all. At the charge 0, r²SCAN+rVV10 has another shape or spin than HSE06, and rev-vdW-DF2 starts from that.", "HSE06": 1.14, "screened hybrid": 1.06, "r²SCAN+rVV10": 0.93, "rev-vdW-DF2": 0.58}, {"member": "Sb_ad in MoTe₂", "note": "HSE06's gap is 1.57 eV. In HSE06 the perfect sheet's own level for trapped electrons is deeper than this one or within 0.2 eV of it, so in this step the defect holds them little better, if at all.", "HSE06": 0.69, "screened hybrid": 0.66, "r²SCAN+rVV10": 0.62, "rev-vdW-DF2": 0.46}, {"member": "Sb_ad in h-BN", "note": "HSE06's gap is 5.67 eV. At the charge -1, r²SCAN+rVV10 has another shape or spin than HSE06, and rev-vdW-DF2 starts from that.", "HSE06": 2.25, "screened hybrid": 2.42, "r²SCAN+rVV10": 1.59, "rev-vdW-DF2": 1.62}, {"member": "Sb_ad in InSe", "note": "HSE06's gap is 2.27 eV. At the charge -1 the same atoms were 0.8 eV lower as another defect, in r²SCAN+rVV10's rough search, though against the neutral state the counted one then gained most of that in the main cell.", "HSE06": 0.32, "screened hybrid": 0.38, "r²SCAN+rVV10": 0.3, "rev-vdW-DF2": 0.08}, {"member": "Sb_ad in phosphorene", "note": "HSE06's gap is 1.60 eV.", "HSE06": 0.69, "screened hybrid": 0.69, "r²SCAN+rVV10": 0.62, "rev-vdW-DF2": 0.58}, {"member": "Sb_ad in HfS₂", "note": "HSE06's gap is 2.18 eV. The defect overlaps its images, so this value depends on the cell's size. In r²SCAN+rVV10 it moves by +0.12 eV from Γ to the zone's boundary.", "HSE06": 1.01, "screened hybrid": 1.05, "r²SCAN+rVV10": 0.97, "rev-vdW-DF2": 0.73}, {"member": "Sb_ad in ZrS₂", "note": "HSE06's gap is 2.05 eV.", "HSE06": 0.86, "screened hybrid": 0.87, "r²SCAN+rVV10": 0.82, "rev-vdW-DF2": 0.6}, {"member": "Sb_ad in HfSe₂", "note": "HSE06's gap is 1.36 eV. The defect overlaps its images, so this value depends on the cell's size. In r²SCAN+rVV10 it moves by +0.20 eV from Γ to the zone's boundary.", "HSE06": 0.62, "screened hybrid": 0.67, "r²SCAN+rVV10": 0.61, "rev-vdW-DF2": 0.39}, {"member": "Sb_ad in ZrSe₂", "note": "HSE06's gap is 1.21 eV. The defect overlaps its images, so this value depends on the cell's size. In r²SCAN+rVV10 it moves by +0.19 eV from Γ to the zone's boundary. In rev-vdW-DF2 a carrier spreads over the cell, unlike in HSE06. At the charge 0, r²SCAN+rVV10 has another shape or spin than HSE06, and rev-vdW-DF2 starts from that.", "HSE06": 0.47, "screened hybrid": 0.51, "r²SCAN+rVV10": 0.48, "rev-vdW-DF2": 0.44}, {"member": "Sb_ad in PtSe₂", "note": "HSE06's gap is 1.98 eV.", "HSE06": -0.02, "screened hybrid": 0.04, "r²SCAN+rVV10": 0.04, "rev-vdW-DF2": 0.04}, {"member": "Sb_ad in PtS₂", "note": "HSE06's gap is 2.69 eV.", "HSE06": 0.26, "screened hybrid": 0.27, "r²SCAN+rVV10": 0.27, "rev-vdW-DF2": 0.23}, {"member": "Sb_ad in SnS₂", "note": "HSE06's gap is 2.52 eV. In r²SCAN+rVV10, rev-vdW-DF2 and r²SCAN+rVV10 with spin–orbit coupling a carrier spreads over the cell, unlike in HSE06. At the charge -1, r²SCAN+rVV10 has another shape or spin than HSE06, and rev-vdW-DF2 starts from that.", "HSE06": 1.29, "screened hybrid": 1.27, "r²SCAN+rVV10": 1.2, "rev-vdW-DF2": 1.01}, {"member": "Sb_ad in SnSe₂", "note": "HSE06's gap is 1.52 eV. A carrier spreads over the cell at one of the two charges, so this value depends on the cell's size. At the charge -1 the carrier is lower when spread over the cell in HSE06, where a higher state that holds it is counted.", "HSE06": 1.14, "screened hybrid": 1.22}, {"member": "Sb_ad in PdSe₂", "note": "HSE06's gap is 2.21 eV.", "HSE06": 0.6, "screened hybrid": 0.6, "r²SCAN+rVV10": 0.54, "rev-vdW-DF2": 0.48}, {"member": "Sb_ad in GaSe", "note": "HSE06's gap is 2.85 eV. At the charge 0, r²SCAN+rVV10 has another shape or spin than HSE06, and rev-vdW-DF2 starts from that. At the charge -1 the same atoms were 1.3 eV lower as another defect, in r²SCAN+rVV10's rough search, which isn't counted.", "HSE06": 1.33, "screened hybrid": 1.39, "r²SCAN+rVV10": 1.23, "rev-vdW-DF2": 0.87}, {"member": "Sb_ad in GaS", "note": "HSE06's gap is 3.24 eV. At the charge 0, r²SCAN+rVV10 has another shape or spin than HSE06, and rev-vdW-DF2 starts from that.", "HSE06": 1.46, "screened hybrid": 1.5, "r²SCAN+rVV10": 1.41, "rev-vdW-DF2": 1.11}, {"member": "Sb_ad in GaTe", "note": "HSE06's gap is 2.17 eV.", "HSE06": 1.17, "screened hybrid": 1.19, "r²SCAN+rVV10": 0.98, "rev-vdW-DF2": 0.73}, {"member": "Sb_ad in SnO", "note": "HSE06's gap is 3.99 eV.", "HSE06": 0.25, "screened hybrid": 0.36, "r²SCAN+rVV10": 0.36, "rev-vdW-DF2": 0.28}, {"member": "Sb_ad in SnS", "note": "HSE06's gap is 2.23 eV.", "HSE06": 0.12, "screened hybrid": 0.11, "r²SCAN+rVV10": 0.07, "rev-vdW-DF2": 0.08}, {"member": "Sb_ad in SnSe", "note": "HSE06's gap is 1.60 eV.", "HSE06": 0.0, "screened hybrid": -0.02, "r²SCAN+rVV10": -0.01, "rev-vdW-DF2": 0.03}, {"member": "Sb_ad in GeS", "note": "HSE06's gap is 2.46 eV. In HSE06 the neutral adatom has moved one of the sheet's atoms 1.4 Å off its site, so this isn't a plain adatom's value.", "HSE06": 0.37, "screened hybrid": 0.39, "r²SCAN+rVV10": 0.32, "rev-vdW-DF2": 0.32}, {"member": "Sb_ad in GeSe", "note": "HSE06's gap is 1.91 eV.", "HSE06": -0.06, "screened hybrid": 0.0, "r²SCAN+rVV10": 0.01, "rev-vdW-DF2": 0.03}, {"member": "Sb_ad in MoSSe on the S face", "note": "HSE06's gap is 2.10 eV. At the charge 0, r²SCAN+rVV10 has another shape or spin than HSE06, and rev-vdW-DF2 starts from that. At the charge -1 the carrier is lower when spread over the cell in HSE06, where a higher state that holds it is counted.", "HSE06": 1.4, "screened hybrid": 1.26, "r²SCAN+rVV10": 1.12, "rev-vdW-DF2": 0.9}, {"member": "Sb_ad in MoSSe on the Se face", "note": "HSE06's gap is 2.10 eV. At the charge 0, r²SCAN+rVV10 has another shape or spin than HSE06, and rev-vdW-DF2 starts from that.", "HSE06": 1.1, "screened hybrid": 1.03, "r²SCAN+rVV10": 0.88, "rev-vdW-DF2": 0.53}, {"member": "Sb_ad in WSSe on the S face", "note": "HSE06's gap is 2.24 eV. At the charge 0, r²SCAN+rVV10 has another shape or spin than HSE06, and rev-vdW-DF2 starts from that. At the charge -1 the carrier is lower when spread over the cell in HSE06, where a higher state that holds it is counted.", "HSE06": 1.57, "screened hybrid": 1.45, "r²SCAN+rVV10": 1.26, "rev-vdW-DF2": 0.85}, {"member": "Sb_ad in WSSe on the Se face", "note": "HSE06's gap is 2.24 eV. At the charge 0, r²SCAN+rVV10 has another shape or spin than HSE06, and rev-vdW-DF2 starts from that.", "HSE06": 1.21, "screened hybrid": 1.15, "r²SCAN+rVV10": 0.99, "rev-vdW-DF2": 0.62}, {"member": "Sb_ad in PdS₂", "note": "HSE06's gap is 2.19 eV. In HSE06 the neutral adatom has moved one of the sheet's atoms 1.2 Å off its site, so this isn't a plain adatom's value.", "HSE06": 1.15, "screened hybrid": 1.13, "r²SCAN+rVV10": 0.97, "rev-vdW-DF2": 0.62}, {"member": "Sb_ad in arsenene", "note": "HSE06's gap is 2.27 eV. In HSE06 the neutral adatom has moved one of the sheet's atoms 1.5 Å off its site, so this isn't a plain adatom's value.", "HSE06": 0.64, "screened hybrid": 0.66, "r²SCAN+rVV10": 0.59, "rev-vdW-DF2": 0.48}, {"member": "Sb_ad in antimonene", "note": "HSE06's gap is 1.80 eV.", "HSE06": 0.45, "screened hybrid": 0.49, "r²SCAN+rVV10": 0.42, "rev-vdW-DF2": 0.32}, {"member": "Sb_ad in BiOCl", "note": "HSE06's gap is 3.77 eV. At the charge 0, r²SCAN+rVV10 has another shape or spin than HSE06, and rev-vdW-DF2 starts from that. At the charge -1 the same atoms were 0.7 eV lower as another defect, in r²SCAN+rVV10's rough search, which isn't counted.", "HSE06": 1.13, "screened hybrid": 1.23, "r²SCAN+rVV10": 1.27, "rev-vdW-DF2": 1.32}], "agreement": {"margin": 0.1, "all methods": {"on_each_member's_sign": {"agree": 28, "disagree": 0, "too_close_to_tell": 5}, "on_each_pair's_order": {"agree": 398, "disagree": 17, "too_close_to_tell": 113}}, "screened hybrid against HSE06": {"on_each_member's_sign": {"agree": 30, "disagree": 0, "too_close_to_tell": 3}, "on_each_pair's_order": {"agree": 447, "disagree": 0, "too_close_to_tell": 81}, "mean_difference": 0.00303, "mean_absolute_difference_as_percent_of_the_mean_size": 6.5, "mean_absolute_difference_in_changes_between_members_as_percent_of_their_mean_size": 13.1}, "r²SCAN+rVV10 against HSE06": {"on_each_member's_sign": {"agree": 28, "disagree": 0, "too_close_to_tell": 4}, "on_each_pair's_order": {"agree": 412, "disagree": 4, "too_close_to_tell": 80}, "mean_difference": -0.107, "mean_absolute_difference_as_percent_of_the_mean_size": 15.3, "mean_absolute_difference_in_changes_between_members_as_percent_of_their_mean_size": 26.1}, "rev-vdW-DF2 against HSE06": {"on_each_member's_sign": {"agree": 27, "disagree": 0, "too_close_to_tell": 5}, "on_each_pair's_order": {"agree": 384, "disagree": 15, "too_close_to_tell": 97}, "mean_difference": -0.28, "mean_absolute_difference_as_percent_of_the_mean_size": 35.1, "mean_absolute_difference_in_changes_between_members_as_percent_of_their_mean_size": 47.3}}}]}